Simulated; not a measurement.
{"formula": "HgCdO2", "space_group": "C2/m", "property": "Seebeck coefficient against doping and temperature", "of": {"carriers": "holes"}, "method": {"name": "Boltzmann equation at a constant relaxation time, on HSE06's bands with spin–orbit coupling, as our own script fitted them to its levels and r²SCAN's", "program": "The DFT code and BoltzTraP2 26.3.1", "known_error": "In our tests on 16 doped crystals with gaps under 1 eV in r²SCAN, it missed 66 measured coefficients by 20 μV/K in the median, and nine in ten by under 70."}, "notes": ["BoltzTraP2 interpolated the bands from 481 k-points that symmetry leaves distinct, and misses further points near the edges by about 1 meV.", "Each mass is that of one parabolic band with as many holes and the same conductivity or Seebeck coefficient.", "The values without an axis are for grains of all orientations side by side. In so low a symmetry the axes are the conductivity's principal ones, which are found anew at each doping and temperature.", "While one sign of carrier conducts, the coefficient depends on how the relaxation time changes with energy, and not on its length. The second set of values has scattering in proportion to the density of states, which in doped crystals missed measurements by more, nearly always falling short, and sometimes had the wrong sign.", "Doping only moves the Fermi level in the static crystal's bands, which is crude at 10²¹ per cm³. Phonon drag and polarons are left out, and whether the crystal can be so doped or so heated isn't calculated.", "The remaining notes are on the crystal's structure and ground state.", "The gap of an oxide of Zn, Cd, In or tetravalent Sn in r²SCAN is often half the real one."], "caution": "Some of these results are doubtful; see the notes after them.", "structure": {"cell": {"a": 6.043, "b": 3.476, "c": 6.297, "beta": 101.27}, "sites": [["Hg", "2a", 0, 0, 0], ["Cd", "2d", 0, 0.5, 0.5], ["O", "4i", 0.129, 0, 0.3139]], "relaxed_in": "r²SCAN", "starting_structure": "a calculated one from the Materials Project"}, "values": {"net_doping_per_cm3": [1e+18, 1e+19, 1e+20, 1e+21], "seebeck_coefficient_microvolt_per_K": {"300 K": [705, 507, 316, 146], "600 K": [799, 600, 403, 210], "900 K": [838, 640, 442, 245]}, "seebeck_coefficient_with_scattering_by_density_of_states_microvolt_per_K": {"300 K": [581, 384, 206, 105], "600 K": [738, 540, 346, 180], "900 K": [805, 607, 410, 224]}, "seebeck_coefficient_by_axis_microvolt_per_K": {"best conducting": {"300 K": [702, 505, 313, 144], "600 K": [798, 600, 402, 210], "900 K": [839, 640, 442, 246]}, "second": {"300 K": [683, 486, 296, 131], "600 K": [782, 584, 387, 197], "900 K": [826, 627, 429, 234]}, "third": {"300 K": [767, 568, 369, 173], "600 K": [826, 627, 428, 228], "900 K": [853, 655, 456, 256]}}, "conductivity_over_relaxation_time_1e18_per_ohm_m_s": {"300 K": [0.023, 0.23, 2.2, 22], "600 K": [0.022, 0.22, 2.1, 21], "900 K": [0.021, 0.21, 2.1, 21]}, "conductivity_over_relaxation_time_by_axis_1e18_per_ohm_m_s": {"best conducting": {"300 K": [0.031, 0.31, 3.1, 29], "600 K": [0.029, 0.29, 2.9, 28], "900 K": [0.028, 0.28, 2.8, 28]}, "second": {"300 K": [0.027, 0.26, 2.6, 22], "600 K": [0.022, 0.22, 2.1, 20], "900 K": [0.02, 0.2, 2.0, 19]}, "third": {"300 K": [0.01, 0.11, 1.1, 14], "600 K": [0.014, 0.14, 1.4, 15], "900 K": [0.015, 0.15, 1.5, 15]}}, "fermi_level_below_the_valence_band_top_eV": {"300 K": [-0.13, -0.07, -0.01, 0.08], "600 K": [-0.33, -0.21, -0.09, 0.04], "900 K": [-0.56, -0.38, -0.2, 0.0]}, "conductivity_mass_in_electron_masses": {"300 K": [1.2, 1.2, 1.3, 1.3], "600 K": [1.3, 1.3, 1.3, 1.3], "900 K": [1.3, 1.3, 1.4, 1.4]}, "seebeck_mass_in_electron_masses": {"300 K": [5.1, 5.2, 5.4, 5.9], "600 K": [5.3, 5.3, 5.3, 5.2], "900 K": [4.8, 4.8, 4.8, 4.7]}, "highest_power_factor_over_relaxation_time_1e10_W_per_m_K2_s": {"300 K": 46, "600 K": 94, "900 K": 120}, "doping_at_that_power_factor_per_cm3": {"300 K": 1e+21, "600 K": 1e+21, "900 K": 1e+21}, "seebeck_coefficient_at_that_power_factor_microvolt_per_K": {"300 K": 146, "600 K": 210, "900 K": 245}, "gap_of_these_bands_eV": 1.97}, "ground_state": {"method": "r²SCAN", "program": "dft", "energy_above_hull_meV_per_atom": 0, "magnetic_order": "none"}, "notes_on_the_results": {"notes": ["The bands are r²SCAN's, corrected by a fit to HSE06's own levels at 82 k-points. Near the edges the fit misses a point that is left out of it by about 2 meV, on average.", "The bands have a gap of 1.97 eV, against a gap of 0.99 eV in r²SCAN with spin–orbit coupling.", "Within 0.3 eV of their top, the valence bands have maxima at the zone-boundary point k = (1, 0, 0) (one valley), at Γ (one valley, 0.03 eV lower), at the zone-boundary point k = (0.5, 0.5, −0.5) (2 valleys, 0.03 eV lower) and at Γ (one valley, 0.12 eV lower). Here k is in the reciprocal axes of the conventional cell. Valleys with a barrier of under 15 meV between them count as one.", "The highest power factor is sought among the dopings of 10¹⁷ to 10²¹ per cm³ that give the coefficient the carriers' own sign, and leave the Fermi level within 0.5 eV of the gap. At 300, 600 and 900 K it is still rising at one of those limits."]}, "run_times": {"this_property": ["r²SCAN+SOC single point with band energies, 4 runs (4 atoms, 288 k-points): from 11 s (bands at 54 k-points) to 23 s (bands at 147 k-points) on 16 vCPUs, summing to 70 s.", "r²SCAN+SOC single point with band energies, 2 runs (4 atoms, 288 k-points): 18 s (bands at 34 k-points) and 22 s (bands at 10 k-points) on 4 vCPUs.", "Gaussian-process model of a hybrid's correction to the bands, 3 runs: 1 to 2 s each on 4 vCPUs (Intel Xeon), summing to 5 s.", "HSE06+SOC single point with band energies, 2 runs (4 atoms, 108 k-points, light settings): 2.6 min (bands at 20 k-points) and 4.4 min (bands at 28 k-points) on 16 vCPUs (AMD EPYC).", "BoltzTraP2, band interpolation and Boltzmann transport (4 atoms, 5 bands, 481 irreducible k-points): 12 s on 4 vCPUs (Intel Xeon).", "BoltzTraP2, band interpolation and search for valleys (4 atoms, 5 bands, 481 irreducible k-points): 8 s on 4 vCPUs (Intel Xeon).", "Together these used 2.2 vCPU-hours."]}}